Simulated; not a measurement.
{"formula": "MgCo2IrC", "space_group": "P4/mmm", "property": "relaxed structure and formation energy", "method": {"name": "r²SCAN", "program": "our DFT code", "known_error": "On magnetic metals in our tests, it missed measured formation enthalpies by 0.08 eV per atom and volumes by 2% on average. Its competing phases and elements may have used any of our builds. Put on one zero, their energies agreed within 0.13 meV per atom in nine of ten, but about one magnetic run in fifty ended in another state."}, "notes": ["A learned potential took the relaxation's first steps, and DFT finished it. No distortion of lower symmetry was looked for, except any that an order of spins or orbitals brings, so the crystal may be unstable against one.", "The values with spin–orbit coupling rest on a further run, with no atom moved and the spins started along c. All the others leave it out. In our tests on six compounds, our DFT code and VASP differed by 0.01 eV per atom on average in the coupling's effect on the formation energy.", "The hull is built from a list of measured and predicted phases of these elements, in the same method. Most of those were relaxed by a learned potential and then loosely by DFT, which in a few left the potential's cell as it was.", "In our tests the cohesive energies of 22 transition metals missed by 0.4 eV per atom on average, and a compound carries its elements' errors in proportion.", "The states at the Fermi level are averaged over about 0.1 eV.", "Our list of phases has no other structure of this formula, so none was compared.", "r²SCAN puts the magnetic metals Cr, Fe and Co too low in energy beside many of their compounds, so one that has been made can seem unstable, most of all where that element is among its competing phases. In our tests, the formation energies of CoSb, Co₂P, Zr₂Co, HfCo₂, FeGe, FeSi and Cr₃Si lay about 0.1 to 0.2 eV per atom above measured ones, but those of Pt's alloys with Cr or Fe (CrPt₃, FePt, FePt₃ and Fe₃Pt) lay about as far below.", "r²SCAN can give a metal moments that are too large, or that the real one lacks, and can choose the wrong order."], "values": {"formation_energy_eV_per_atom": -0.053, "energy_above_hull_meV_per_atom": 107, "cohesive_energy_eV_per_atom": 5.23, "band_gap_eV": 0.0, "states_at_fermi_level_per_eV_per_atom": 0.28, "unenhanced_sommerfeld_coefficient_mJ_per_K2_per_mol_of_atoms": 0.66, "density_g_per_cm3": 9.7, "volume_Å3_per_atom": 11.86, "magnetic_order": "antiferromagnetic", "kind_of_order_is_decided_in_this_method": true, "net_moment_μB_per_formula_unit": 0.0, "formation_energy_with_spin_orbit_eV_per_atom": -0.043, "band_gap_with_spin_orbit_eV": 0.0, "states_at_fermi_level_with_spin_orbit_per_eV_per_atom": 0.29, "dimensions_of_bonding": 3, "is_polar": false, "nearest_neighbours_Å": {"Co–C": 1.93, "Ir–C": 2.0, "Mg–Ir": 2.72}, "neighbours": {"Mg": "4 Ir at 2.72 Å and 8 Co at 2.77 Å [cuboctahedron]", "Co": "2 C at 1.93 Å (180° apart), 4 Co at 2.72 Å, 4 Mg at 2.77 Å and 4 Ir at 2.77 Å", "Ir": "2 C at 2.00 Å (180° apart), 4 Mg at 2.72 Å and 8 Co at 2.77 Å", "C": "4 Co at 1.93 Å and 2 Ir at 2.00 Å [CCo₄Ir₂ octahedron]"}, "shortest_distances_of_other_pairs_Å": {"Mg–Mg": 3.85, "Ir–Ir": 3.85}, "lowest_mixture_of_other_formulas": [{"formula": "MgIr", "space_group": "Cmce", "share_of_atoms": 0.4, "formation_energy_eV_per_atom": -0.401, "structure_is_from": "the Materials Project"}, {"formula": "Co", "share_of_atoms": 0.4}, {"formula": "C", "share_of_atoms": 0.2}], "energy_above_that_mixture_meV_per_atom": 107}, "structure": {"cell": {"a": 3.854, "c": 3.993}, "sites": [["Mg", "1a", 0, 0, 0], ["Co", "2e", 0, 0.5, 0.5], ["Ir", "1c", 0.5, 0.5, 0], ["C", "1d", 0.5, 0.5, 0.5]], "relaxed_in": "r²SCAN", "before_relaxation": {"source": "a calculated one from the Alexandria database", "space_group": "P4/mmm", "cell": {"a": 3.831, "c": 4.025}, "sites": [["Mg", "1a", 0, 0, 0], ["Co", "2e", 0, 0.5, 0.5], ["Ir", "1c", 0.5, 0.5, 0], ["C", "1d", 0.5, 0.5, 0.5]]}}, "notes_on_the_results": {"notes": ["The formation energy is relative to hcp Mg, ferromagnetic fcc Co (lower in r²SCAN than its usual form), fcc Ir and graphite.", "Its electrons could fill whole bands, but these overlap the next by at least 1.34 eV."]}, "run_times": {"relaxation_and_ground_state": ["The learned potential PET-OMat, first guess at the structure, which DFT may not use (5 atoms): 7 s on 4 vCPUs (AMD EPYC).", "Our DFT code, r²SCAN single point, 12 runs: from 4 s (5 atoms, 150 k-points, spin-polarised) to 30 s (10 atoms, 300 k-points, spin-polarised, light settings) on 4 vCPUs, summing to 2.6 min.", "Our DFT code, r²SCAN single point, 3 runs (spin-polarised): from 12 s (20 atoms, 192 k-points, light settings) to 18 s (20 atoms, 160 k-points, light settings) on 16 vCPUs (Intel Xeon), summing to 46 s.", "Our DFT code, r²SCAN relaxation (5 atoms, 600 k-points, spin-polarised, 5 steps): 12 s on 4 vCPUs (AMD EPYC).", "Our DFT code, r²SCAN relaxation, 2 runs (10 atoms, spin-polarised, 6 steps): 10 s (294 k-points) and 24 s (7×7×7 k-mesh) on 16 vCPUs (Intel Xeon).", "Our DFT code, r²SCAN single point with band energies (10 atoms, 810 k-points, bands at 186 k-points, spin-polarised): 26 s on 16 vCPUs (Intel Xeon).", "Our DFT code, r²SCAN single point with density of states (10 atoms, 144 k-points, 1,152-point k-mesh for the density of states, spin-polarised): 15 s on 16 vCPUs (Intel Xeon).", "Our DFT code, r²SCAN+SOC single point with density of states (10 atoms, 144 k-points, 1,152-point k-mesh for the density of states): 39 s on 16 vCPUs (Intel Xeon).", "Together these used 54 vCPU-minutes."]}}